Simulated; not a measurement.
{"step": "SiH2F2* → SiHF2* + H*", "face": "C54-TiSi₂(111)", "about": "Part of a network of reactions for the thermal atomic layer deposition of TiSi2 on itself. The slab was cut from the crystal at rev-vdW-DF2's lattice (a = 4.805, b = 8.267, c = 8.541 Å), and is 6.9 Å thick, with its lowest 42% of atoms held and Si outermost. In rev-vdW-DF2 it had the lowest surface energy of 26 endings of 9 low-index faces that aren't polar, each in its smallest cell, at chemical potentials midway between those of the film's equilibria with its two neighbouring solids. In rev-vdW-DF2's tests of this slab with Cl, CO and an adatom, a finer k-mesh than the energies' moved an energy of adsorption by up to 0.01 eV (1.1%), a wider cell (where the site was the same) by 0.006 eV (0.5%), and more held layers by 0.04 eV (3.5%), where the percentages are of those energies' mean size. The film is taken to be this form of the crystal, though it may grow in another, or be amorphous.", "method": "Plane-wave PAW DFT in our DFT code. rev-vdW-DF2 made the structures and vibrations, from starts that learned potentials proposed, and r²SCAN+rVV10, optB88-vdW and RPBE are single points on those structures. optB88-vdW is close kin to rev-vdW-DF2, so their agreement shows little, and RPBE has no dispersion, so it binds large fragments too weakly. A star marks what is adsorbed. Each fragment is alone in its cell on a clean face, where a film that grows is crowded and rough. Energies are electronic, with no zero-point energy unless they say so. The slab is Ti24Si48, with its lowest 30 atoms held, in a cell of 1.36 nm² by 22.5 Å, with a dipole correction. Its k-mesh is 2×2 shifted for structures and 3×3 for energies, which are extrapolated from a Gaussian smearing of 0.2 eV. Each energy had a search for lower electronic states. rev-vdW-DF2's also tested for a magnet, and the other methods have spin only where it found one. Wavenumbers are with the slab held still, so by the reduced mass the stretch of a bond to one of its atoms is too low, by up to about half where that atom is much the lighter. Reactants and products are each at their lowest found, and apart, from runs that aren't among those timed here. For a metal complex that any cycle doses, a whole silane, H2, O2, O3 and N2O, that is only among the forms in which it lands from the gas. Free molecules and solids were relaxed in rev-vdW-DF2 too, in cells and meshes of their own, and each method has one cutoff for them and the slab. Atoms count as bonded within 1.22 times the sum of their covalent radii plus 0.1 Å, and hollows of different stacking aren't told apart.", "search": "The learned potential PET-MAD began 18 scans and 40 guesses with the bonds half made, and refined the lowest, which it also tried at 24 other places. Another learned potential climbed from 32 copies of the lowest tops. DFT tried 3 of the lowest paths, and a lower one may exist. Moves between sites and conformers are taken to be faster than the step. One calculator jumped between all these structures, which is the likely cause of any warning on its trajectory's energy.", "known_errors": ["Against 15 barriers of small molecules on Ru, Rh, Ir and NiAl, derived from measurements (three are those of functionals that match molecular beams, one of them RPBE), the mean absolute error was 0.41 eV (46% of the mean size) in rev-vdW-DF2, 0.50 (55%) in r²SCAN+rVV10, 0.35 (39%) in optB88-vdW and 0.16 (18%) in RPBE. On average rev-vdW-DF2 put the 7 from the gas 0.56 eV (77%) too low, the 5 splittings on the surface 0.29 eV (31%) too low and the 3 recombinations 0.28 eV (22%) too high. In rev-vdW-DF2, 29 differences between them of over 0.2 eV (0.87 on average) were 58% off, and 86% had the right sign. So rev-vdW-DF2 missed our pass mark (0.2 eV and 25%, with differences under 50% off and 85% right in sign). RPBE met it. Trends between faces are barely tested. No measured case had a halogen, a precursor or a large ligand, or was on Mo or a silicide.", "A random 162 steps were searched again on PET-MAD alone, about three times as hard and from another seed. In rev-vdW-DF2 its top was over 0.1 eV lower (about 14% of a typical barrier) in 24, and that much higher in 11. Only 10 of the lower ones were converged saddles that lead to the products, and those were at most 0.5 eV lower.", "As a test of the program alone, VASP made r²SCAN+rVV10 single points on the same structures for 1099 steps of smaller fragments without spin. Its barriers differed from our DFT code's by a mean 0.004 eV (0.6% of their mean size), and by at most 0.03."], "outcome": "On the lowest proposed path DFT couldn't converge this step's saddle, so the barrier is only an estimate, which may be too high or too low. The top is no stationary point: DFT relaxed it with its reacting coordinates held where PET-MAD's path was highest, and with springs on any other bond within the adsorbate that was about to part. ", "reaction_energy_eV": {"rev-vdW-DF2": -0.29, "r²SCAN+rVV10": -0.29, "optB88-vdW": -0.33, "RPBE": -0.26, "range": "0.07 eV, 24% of their mean size (0.04 eV without RPBE)", "signs": "agree"}, "in_rev-vdW-DF2": {"apart": {"SiH2F2*": "Si to 1 Si and 1 Ti; H to 1 Si and 1 Ti", "SiHF2*": "Si to 2 Si and 1 Ti", "H*": "H to 1 Si and 1 Ti"}, "at_the_top": {"bonds_to_the_slab_Å": {"Si2–Ti(s)": [2.79], "Si2–Si(s)": [2.8], "H3–Ti(s)": [1.83]}, "own_bonds_Å": {"F1–Si2": 1.62, "Si2–H3": 1.63, "Si2–H4": 1.49, "Si2–F5": 1.62}, "bader_charge_e": -0.36, "bader_charges_e": {"F1": -0.87, "Si2": 2.64, "H3": -0.62, "H4": -0.65, "F5": -0.86}, "work_function_eV": {"clean": 4.68, "with_it": 5.0}, "d_band_centre_of_the_bonded_atoms_when_clean_eV": 1.13, "largest_move_of_a_slab_atom_Å": 0.12, "wavenumbers_cm-1": "35 44 58 98 161 254 320 538 747 777 813 831 1053 1605 2155"}}, "notes": ["In RPBE the reactant lies above the free molecule at this structure, so that method's rates here mean little."], "run_times": ["a search for a fragment's poses with the learned potential PET-MAD (77 atoms): 720 s on 16 vCPUs (AMD EPYC).", "a search for a step's saddles with the learned potential PET-MAD (77 atoms): 1,085 s on 16 vCPUs (AMD EPYC).", "rev-vdW-DF2 search for a saddle and its ends in our DFT code, with the learned potential PET-MAD choosing the steps, 2 runs (77 atoms): 449 to 2,575 s each on 16 vCPUs (AMD EPYC).", "rev-vdW-DF2 relaxation of a slab in our DFT code (72 atoms): 25 s on 16 vCPUs (AMD EPYC).", "rev-vdW-DF2 single point on a slab in our DFT code, with a search for lower electronic states, 3 runs (72 to 77 atoms): 15 to 282 s each on 16 vCPUs (AMD EPYC).", "r²SCAN+rVV10 single point on a slab in our DFT code, with a search for lower electronic states, 2 runs (72 to 77 atoms): 68 to 122 s each on 16 vCPUs (AMD EPYC).", "optB88-vdW single point on a slab in our DFT code, with a search for lower electronic states, 2 runs (72 to 77 atoms): 23 to 49 s each on 16 vCPUs (AMD EPYC).", "RPBE single point on a slab in our DFT code, with a search for lower electronic states, 2 runs (72 to 77 atoms): 31 to 56 s each on 16 vCPUs (AMD EPYC, Intel Xeon).", "searches for saddles and their ends with a learned potential, and not DFT (77 atoms): 21 s on one shared H100.", "rev-vdW-DF2 force constants of an adsorbate by finite differences in our DFT code (77 atoms): 315 s on 16 vCPUs (AMD EPYC)."]}